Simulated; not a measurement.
{"material": "amorphous Ti₀.₆Pr₀.₄O₁.₈ on GaN", "family": "amorphous insulators on GaN and silicon carbide", "design": {"channel": "GaN", "host": "Ti", "guest": "Pr", "share": 0.4, "nitrogen": 0}, "what": "one periodic stack of amorphous Ti₀.₆Pr₀.₄O₁.₈ and GaN(0001), with two interfaces", "formula": "Ga120Pr14Ti21H18N120O72", "method": "Quenched from the melt with the learned potential PET-MAD, and partly relaxed in r²SCAN (our DFT code) with the channel's inner planes held. The barriers use this stack's line-up, HSE06 edges for the channel, and dielectric-dependent PBE0 edges for the vibrating glass. The channel is two mirrored halves, whose backs are capped with hydrogen and face each other across a gap.", "check_against_measurements": {"summary": "Barriers for holes were compared with 18 photoemission values from three groups, mostly of simple oxides on GaN. A change of insulator within one group's values was 0.63 eV off, against 1.03 eV for predicting no change, but among the metal oxides alone it was hardly better than predicting no change. Barriers for electrons failed the same check (1.6 eV off, no better than no change), and oxynitrides, the interface's own dipole and the other properties are unchecked.", "properties": {"barrier for holes": {"bar": "missed, with an error in a change of 0.63 eV, where 0.5 was allowed and predicting no change gives 1.03", "least_change_taken_as_resolved": "0.65 eV"}}, "failed": {"barrier for electrons": "an error in a change of 1.63 eV, against a bar of 0.50 and 1.60 for predicting no change"}}, "known_limit": "Against 12 measured cases on GaN and SiC, ten of this method's conduction edges were within about 0.8 eV, as often high as low. MgO's was about 3 eV too low, and that of an oxide of Al and Ti 1.5 eV too high. So a change in the barrier for electrons between insulators was no better than predicting none. Where our DFT code holds a lanthanide's 4f shell in the core, it uses pslibrary's PAW files with an added f projector. That projector was set by agreement with VASP, so a repeat in VASP isn't wholly independent.", "caveats": ["The learned potential treated Pr as La. DFT has Pr with its 4f shell in the core, so the edges leave out any 4f levels.", "By our own rule, a cell is partly crystallised if its cations' strongest Bragg peak is over half a perfect crystal's. Glassy ones have 0.15 to 0.4 of it, and some lie between.", "The hybrid's gaps of these glasses can miss those of real films by about 2 eV either way. Silica's is 9.9 eV against a measured 8.9 (Afanas'ev and Stesmans, 2000), and MgO's barriers on GaN are 2.3 eV for holes and 0.1 for electrons, against a measured 1.2 and 2.8 (Supardan and colleagues, 2019)."], "against_photoemission": "This very pair wasn't compared. In the check's TiO₂ on GaN, the insulator's conduction edge over the channel's valence edge is 0.53 eV above one group's measured value, and the barrier for holes is 0.34 eV above one group's measured value. This design may miss by another amount.", "quench_ps": 13.8, "partly_crystallised": false, "strongest_bragg_peak_of_the_cations": 0.233, "barriers_ev": {"electrons": 1.294, "holes": 0.693}, "r2scan_gap_at_one_k_point_ev": 1.917, "largest_force_left_ev_angstrom": 0.069, "structure_from_learned_potential": {"lattice_angstrom": [[9.567, 5.524, 0.0], [-9.567, 5.524, 0.0], [0.0, 0.0, 44.813]], "sites_fractional": [["Ga", 0.9972, 0.4991, 0.6257], ["Ga", 0.1671, 0.8349, 0.6246], ["Ga", 0.9989, 0.0026, 0.6266], ["Ga", 0.1668, 0.3391, 0.6277], ["Ga", 0.3331, 0.6684, 0.6257], ["Ga", 0.3363, 0.1654, 0.626], ["Ga", 0.4989, 0.5012, 0.6241], ["Ga", 0.6633, 0.8302, 0.6265], ["Ga", 0.4988, 0.999, 0.6237], ["Ga", 0.6669, 0.3327, 0.6231], ["Ga", 0.8284, 0.6629, 0.6248], ["Ga", 0.8326, 0.1704, 0.6245], ["N", 0.1646, 0.6657, 0.6119], ["N", 0.3317, 0.9991, 0.6102], ["N", 0.1679, 0.1702, 0.6138], ["N", 0.3323, 0.5018, 0.6118], ["N", 0.5, 0.8319, 0.6114], ["N", 0.4995, 0.3343, 0.611], ["N", 0.6655, 0.6684, 0.6109], ["N", 0.8303, 0.9995, 0.6124], ["N", 0.6655, 0.1657, 0.6104], ["N", 0.8334, 0.4997, 0.6104], ["N", 0.9978, 0.8342, 0.613], ["N", 0.0007, 0.3343, 0.6115], ["Ga", 0.1664, 0.6663, 0.5681], ["Ga", 0.3331, 0.0001, 0.5673], ["Ga", 0.167, 0.1676, 0.569], ["Ga", 0.3328, 0.5, 0.5681], ["Ga", 0.5002, 0.8328, 0.5679], ["Ga", 0.4996, 0.3333, 0.5676], ["Ga", 0.6666, 0.6673, 0.5676], ["Ga", 0.8327, 0.9995, 0.5684], ["Ga", 0.6667, 0.1664, 0.5672], ["Ga", 0.8339, 0.5001, 0.5674], ["Ga", 0.9997, 0.8337, 0.5684], ["Ga", 0.0006, 0.3337, 0.568], ["N", 0.0, 0.5, 0.5539], ["N", 0.1667, 0.8333, 0.5539], ["N", 0.0, 0.0, 0.5539], ["N", 0.1667, 0.3333, 0.5539], ["N", 0.3333, 0.6667, 0.5539], ["N", 0.3333, 0.1667, 0.5539], ["N", 0.5, 0.5, 0.5539], ["N", 0.6667, 0.8333, 0.5539], ["N", 0.5, 0.0, 0.5539], ["N", 0.6667, 0.3333, 0.5539], ["N", 0.8333, 0.6667, 0.5539], ["N", 0.8333, 0.1667, 0.5539], ["Ga", 0.0, 0.5, 0.5102], ["Ga", 0.1667, 0.8333, 0.5102], ["Ga", 0.0, 0.0, 0.5102], ["Ga", 0.1667, 0.3333, 0.5102], ["Ga", 0.3333, 0.6667, 0.5102], ["Ga", 0.3333, 0.1667, 0.5102], ["Ga", 0.5, 0.5, 0.5102], ["Ga", 0.6667, 0.8333, 0.5102], ["Ga", 0.5, 0.0, 0.5102], ["Ga", 0.6667, 0.3333, 0.5102], ["Ga", 0.8333, 0.6667, 0.5102], ["Ga", 0.8333, 0.1667, 0.5102], ["N", 0.1667, 0.6667, 0.4959], ["N", 0.3333, 1.0, 0.4959], ["N", 0.1667, 0.1667, 0.4959], ["N", 0.3333, 0.5, 0.4959], ["N", 0.5, 0.8333, 0.4959], ["N", 0.5, 0.3333, 0.4959], ["N", 0.6667, 0.6667, 0.4959], ["N", 0.8333, 1.0, 0.4959], ["N", 0.6667, 0.1667, 0.4959], ["N", 0.8333, 0.5, 0.4959], ["N", 0.0, 0.8333, 0.4959], ["N", 1.0, 0.3333, 0.4959], ["Ga", 0.1667, 0.6667, 0.4522], ["Ga", 0.3333, 1.0, 0.4522], ["Ga", 0.1667, 0.1667, 0.4522], ["Ga", 0.3333, 0.5, 0.4522], ["Ga", 0.5, 0.8333, 0.4522], ["Ga", 0.5, 0.3333, 0.4522], ["Ga", 0.6667, 0.6667, 0.4522], ["Ga", 0.8333, 1.0, 0.4522], ["Ga", 0.6667, 0.1667, 0.4522], ["Ga", 0.8333, 0.5, 0.4522], ["Ga", 0.0, 0.8333, 0.4522], ["Ga", 1.0, 0.3333, 0.4522], ["N", 0.0, 0.5, 0.438], ["N", 0.1667, 0.8333, 0.438], ["N", 0.0, 0.0, 0.438], ["N", 0.1667, 0.3333, 0.438], ["N", 0.3333, 0.6667, 0.438], ["N", 0.3333, 0.1667, 0.438], ["N", 0.5, 0.5, 0.438], ["N", 0.6667, 0.8333, 0.438], ["N", 0.5, 0.0, 0.438], ["N", 0.6667, 0.3333, 0.438], ["N", 0.8333, 0.6667, 0.438], ["N", 0.8333, 0.1667, 0.438], ["Ga", 0.0, 0.5, 0.3943], ["Ga", 0.1667, 0.8333, 0.3943], ["Ga", 0.0, 0.0, 0.3943], ["Ga", 0.1667, 0.3333, 0.3943], ["Ga", 0.3333, 0.6667, 0.3943], ["Ga", 0.3333, 0.1667, 0.3943], ["Ga", 0.5, 0.5, 0.3943], ["Ga", 0.6667, 0.8333, 0.3943], ["Ga", 0.5, 0.0, 0.3943], ["Ga", 0.6667, 0.3333, 0.3943], ["Ga", 0.8333, 0.6667, 0.3943], ["Ga", 0.8333, 0.1667, 0.3943], ["N", 0.1667, 0.6667, 0.38], ["N", 0.3333, 1.0, 0.38], ["N", 0.1667, 0.1667, 0.38], ["N", 0.3333, 0.5, 0.38], ["N", 0.5, 0.8333, 0.38], ["N", 0.5, 0.3333, 0.38], ["N", 0.6667, 0.6667, 0.38], ["N", 0.8333, 1.0, 0.38], ["N", 0.6667, 0.1667, 0.38], ["N", 0.8333, 0.5, 0.38], ["N", 0.0, 0.8333, 0.38], ["N", 1.0, 0.3333, 0.38], ["H", 0.3333, 1.0, 0.3572], ["H", 0.1667, 0.1667, 0.3572], ["H", 0.3333, 0.5, 0.3572], ["H", 0.5, 0.8333, 0.3572], ["H", 0.6667, 0.6667, 0.3572], ["H", 0.6667, 0.1667, 0.3572], ["H", 0.8333, 0.5, 0.3572], ["H", 0.0, 0.8333, 0.3572], ["H", 1.0, 0.3333, 0.3572], ["Ga", 0.0021, 0.5016, 0.0013], ["Ga", 0.1649, 0.8319, 0.0017], ["Ga", 0.0051, 0.0027, 0.0007], ["Ga", 0.17, 0.3375, 0.9972], ["Ga", 0.3418, 0.6735, 0.9994], ["Ga", 0.3372, 0.171, 0.001], ["Ga", 0.5025, 0.5038, 0.9983], ["Ga", 0.672, 0.834, 0.0004], ["Ga", 0.5096, 0.0003, 0.0031], ["Ga", 0.6646, 0.3338, 0.9994], ["Ga", 0.8367, 0.6683, 0.9989], ["Ga", 0.8378, 0.1693, 0.002], ["N", 0.1702, 0.6681, 0.0138], ["N", 0.3371, 0.0003, 0.0137], ["N", 0.1706, 0.171, 0.0137], ["N", 0.3349, 0.5035, 0.0134], ["N", 0.5066, 0.8342, 0.0158], ["N", 0.5023, 0.3362, 0.0143], ["N", 0.6713, 0.6677, 0.0136], ["N", 0.8379, 0.002, 0.0142], ["N", 0.6706, 0.1705, 0.015], ["N", 0.8334, 0.501, 0.0138], ["N", 0.0013, 0.8345, 0.015], ["N", 0.0053, 0.3364, 0.0147], ["Ga", 0.1676, 0.6666, 0.058], ["Ga", 0.3337, 0.0003, 0.0581], ["Ga", 0.1672, 0.168, 0.0576], ["Ga", 0.3333, 0.5, 0.057], ["Ga", 0.5006, 0.8325, 0.0587], ["Ga", 0.5008, 0.3344, 0.0578], ["Ga", 0.6671, 0.6663, 0.0574], ["Ga", 0.8337, 0.9999, 0.0581], ["Ga", 0.6676, 0.168, 0.0585], ["Ga", 0.8331, 0.5003, 0.0576], ["Ga", 0.9995, 0.8332, 0.0583], ["Ga", 0.0017, 0.334, 0.058], ["N", 0.0, 0.5, 0.0722], ["N", 0.1667, 0.8333, 0.0722], ["N", 0.0, 0.0, 0.0722], ["N", 0.1667, 0.3333, 0.0722], ["N", 0.3333, 0.6667, 0.0722], ["N", 0.3333, 0.1667, 0.0722], ["N", 0.5, 0.5, 0.0722], ["N", 0.6667, 0.8333, 0.0722], ["N", 0.5, 0.0, 0.0722], ["N", 0.6667, 0.3333, 0.0722], ["N", 0.8333, 0.6667, 0.0722], ["N", 0.8333, 0.1667, 0.0722], ["Ga", 0.0, 0.5, 0.1159], ["Ga", 0.1667, 0.8333, 0.1159], ["Ga", 0.0, 0.0, 0.1159], ["Ga", 0.1667, 0.3333, 0.1159], ["Ga", 0.3333, 0.6667, 0.1159], ["Ga", 0.3333, 0.1667, 0.1159], ["Ga", 0.5, 0.5, 0.1159], ["Ga", 0.6667, 0.8333, 0.1159], ["Ga", 0.5, 0.0, 0.1159], ["Ga", 0.6667, 0.3333, 0.1159], ["Ga", 0.8333, 0.6667, 0.1159], ["Ga", 0.8333, 0.1667, 0.1159], ["N", 0.1667, 0.6667, 0.1302], ["N", 0.3333, 1.0, 0.1302], ["N", 0.1667, 0.1667, 0.1302], ["N", 0.3333, 0.5, 0.1302], ["N", 0.5, 0.8333, 0.1302], ["N", 0.5, 0.3333, 0.1302], ["N", 0.6667, 0.6667, 0.1302], ["N", 0.8333, 1.0, 0.1302], ["N", 0.6667, 0.1667, 0.1302], ["N", 0.8333, 0.5, 0.1302], ["N", 0.0, 0.8333, 0.1302], ["N", 1.0, 0.3333, 0.1302], ["Ga", 0.1667, 0.6667, 0.1739], ["Ga", 0.3333, 1.0, 0.1739], ["Ga", 0.1667, 0.1667, 0.1739], ["Ga", 0.3333, 0.5, 0.1739], ["Ga", 0.5, 0.8333, 0.1739], ["Ga", 0.5, 0.3333, 0.1739], ["Ga", 0.6667, 0.6667, 0.1739], ["Ga", 0.8333, 1.0, 0.1739], ["Ga", 0.6667, 0.1667, 0.1739], ["Ga", 0.8333, 0.5, 0.1739], ["Ga", 0.0, 0.8333, 0.1739], ["Ga", 1.0, 0.3333, 0.1739], ["N", 0.0, 0.5, 0.1882], ["N", 0.1667, 0.8333, 0.1882], ["N", 0.0, 0.0, 0.1882], ["N", 0.1667, 0.3333, 0.1882], ["N", 0.3333, 0.6667, 0.1882], ["N", 0.3333, 0.1667, 0.1882], ["N", 0.5, 0.5, 0.1882], ["N", 0.6667, 0.8333, 0.1882], ["N", 0.5, 0.0, 0.1882], ["N", 0.6667, 0.3333, 0.1882], ["N", 0.8333, 0.6667, 0.1882], ["N", 0.8333, 0.1667, 0.1882], ["Ga", 0.0, 0.5, 0.2318], ["Ga", 0.1667, 0.8333, 0.2318], ["Ga", 0.0, 0.0, 0.2318], ["Ga", 0.1667, 0.3333, 0.2318], ["Ga", 0.3333, 0.6667, 0.2318], ["Ga", 0.3333, 0.1667, 0.2318], ["Ga", 0.5, 0.5, 0.2318], ["Ga", 0.6667, 0.8333, 0.2318], ["Ga", 0.5, 0.0, 0.2318], ["Ga", 0.6667, 0.3333, 0.2318], ["Ga", 0.8333, 0.6667, 0.2318], ["Ga", 0.8333, 0.1667, 0.2318], ["N", 0.1667, 0.6667, 0.2461], ["N", 0.3333, 1.0, 0.2461], ["N", 0.1667, 0.1667, 0.2461], ["N", 0.3333, 0.5, 0.2461], ["N", 0.5, 0.8333, 0.2461], ["N", 0.5, 0.3333, 0.2461], ["N", 0.6667, 0.6667, 0.2461], ["N", 0.8333, 1.0, 0.2461], ["N", 0.6667, 0.1667, 0.2461], ["N", 0.8333, 0.5, 0.2461], ["N", 0.0, 0.8333, 0.2461], ["N", 1.0, 0.3333, 0.2461], ["H", 0.3333, 1.0, 0.2689], ["H", 0.1667, 0.1667, 0.2689], ["H", 0.3333, 0.5, 0.2689], ["H", 0.5, 0.8333, 0.2689], ["H", 0.6667, 0.6667, 0.2689], ["H", 0.6667, 0.1667, 0.2689], ["H", 0.8333, 0.5, 0.2689], ["H", 0.0, 0.8333, 0.2689], ["H", 1.0, 0.3333, 0.2689], ["Pr", 0.3619, 0.3495, 0.9254], ["O", 0.6694, 0.8348, 0.6693], ["O", 0.6642, 0.7862, 0.7913], ["O", 0.178, 0.8355, 0.6663], ["O", 0.9906, 0.4941, 0.9593], ["Pr", 0.0279, 0.8985, 0.7765], ["O", 0.6422, 0.9789, 0.9091], ["O", 0.3753, 0.9968, 0.9102], ["O", 0.1987, 0.3562, 0.805], ["Ti", 0.321, 0.8416, 0.6872], ["O", 0.6769, 0.3692, 0.8431], ["O", 0.9001, 0.0607, 0.8646], ["O", 0.3475, 0.5399, 0.7133], ["O", 0.2212, 0.9803, 0.8503], ["Ti", 0.1921, 0.5155, 0.6949], ["O", 0.0368, 0.7142, 0.7509], ["O", 0.8389, 0.8144, 0.7414], ["O", 0.5567, 0.5492, 0.828], ["O", 0.9844, 0.483, 0.6669], ["O", 0.7995, 0.6256, 0.6649], ["O", 0.3981, 0.2686, 0.8208], ["O", 0.8837, 0.258, 0.8224], ["O", 0.3592, 0.1571, 0.6662], ["Ti", 0.6416, 0.4781, 0.685], ["O", 0.8208, 0.375, 0.7775], ["O", 0.8446, 0.1897, 0.9607], ["O", 0.5046, 0.9883, 0.9607], ["O", 0.1352, 0.6009, 0.8802], ["Ti", 0.7632, 0.9145, 0.7528], ["Pr", 0.6539, 0.4249, 0.7565], ["Ti", 0.2453, 0.0346, 0.8883], ["Ti", 0.3482, 0.9948, 0.9496], ["O", 0.1701, 0.8515, 0.9592], ["Pr", 0.6124, 0.1485, 0.8871], ["O", 0.2402, 0.0928, 0.781], ["Ti", 0.8404, 0.8845, 0.872], ["O", 0.449, 0.6987, 0.9041], ["O", 0.905, 0.0315, 0.7801], ["Pr", 0.2134, 0.1779, 0.7051], ["O", 0.4441, 0.4285, 0.7701], ["Pr", 0.3819, 0.0358, 0.8104], ["O", 0.4867, 0.9925, 0.6645], ["Pr", 0.4065, 0.6052, 0.7886], ["O", 0.9892, 0.5254, 0.8276], ["O", 0.9814, 0.0137, 0.6682], ["Pr", 0.9757, 0.1482, 0.9223], ["O", 0.8306, 0.1721, 0.6665], ["Pr", 0.9996, 0.2986, 0.7678], ["O", 0.6678, 0.3234, 0.6648], ["Ti", 0.5078, 0.3657, 0.8505], ["Ti", 0.5425, 0.0464, 0.7476], ["O", 0.1756, 0.807, 0.8011], ["O", 0.6596, 0.7981, 0.8561], ["O", 0.6347, 0.5917, 0.7154], ["O", 0.0954, 0.8523, 0.9016], ["Pr", 0.7337, 0.0138, 0.8204], ["Ti", 0.993, 0.8462, 0.9378], ["O", 0.3918, 0.8793, 0.766], ["Ti", 0.8253, 0.3867, 0.8173], ["O", 0.4374, 0.2225, 0.8799], ["O", 0.8046, 0.4762, 0.7114], ["Pr", 0.1131, 0.413, 0.8518], ["Ti", 0.723, 0.6902, 0.8168], ["O", 0.4012, 0.0008, 0.714], ["O", 0.1785, 0.3788, 0.6685], ["O", 0.8907, 0.8008, 0.841], ["O", 0.789, 0.6121, 0.7932], ["O", 0.8766, 0.6965, 0.958], ["O", 0.1673, 0.1253, 0.9035], ["Ti", 0.5329, 0.669, 0.7005], ["O", 0.6778, 0.0328, 0.7677], ["O", 0.356, 0.6209, 0.8407], ["O", 0.6734, 0.325, 0.9576], ["O", 0.5794, 0.8009, 0.7274], ["O", 0.0133, 0.3888, 0.7162], ["O", 0.2156, 0.702, 0.714], ["Ti", 0.8331, 0.3376, 0.9453], ["O", 0.3635, 0.7123, 0.9588], ["Ti", 0.8229, 0.0134, 0.6824], ["O", 0.5154, 0.5154, 0.6653], ["Ti", 0.4838, 0.6444, 0.8683], ["O", 0.6696, 0.1857, 0.7138], ["O", 0.6685, 0.8437, 0.9592], ["Ti", 0.8547, 0.3567, 0.6945], ["O", 0.5279, 0.1732, 0.7683], ["O", 0.1094, 0.9699, 0.7231], ["O", 0.569, 0.0523, 0.8402], ["O", 0.189, 0.5672, 0.7721], ["Pr", 0.1884, 0.5621, 0.9264], ["Ti", 0.5158, 0.1612, 0.6893], ["O", 0.1748, 0.2613, 0.7499], ["Ti", 0.1977, 0.7308, 0.765], ["O", 0.4944, 0.4938, 0.9586], ["Pr", 0.0729, 0.7316, 0.8536], ["O", 0.5089, 0.311, 0.7092], ["O", 0.3368, 0.6856, 0.6676], ["O", 0.8709, 0.8735, 0.9105], ["O", 0.1642, 0.3345, 0.9561], ["O", 0.8501, 0.0507, 0.7203], ["O", 0.1561, 0.367, 0.898], ["Pr", 0.9764, 0.7508, 0.7044], ["O", 0.847, 0.307, 0.9065], ["Ti", 0.5411, 0.8452, 0.9363], ["Ti", 0.2845, 0.2764, 0.784], ["O", 0.0151, 0.9983, 0.9591], ["O", 0.468, 0.4762, 0.8791], ["O", 0.3527, 0.1557, 0.9592]]}, "structure_after_r2scan": {"lattice_angstrom": [[9.567, 5.524, 0.0], [-9.567, 5.524, 0.0], [0.0, 0.0, 44.813]], "sites_fractional": [["Ga", 0.0007, 0.501, 0.6278], ["Ga", 0.1689, 0.8348, 0.6249], ["Ga", 0.9993, 0.004, 0.6269], ["Ga", 0.165, 0.3374, 0.6284], ["Ga", 0.3378, 0.6695, 0.6266], ["Ga", 0.335, 0.1649, 0.6258], ["Ga", 0.4983, 0.5016, 0.6249], ["Ga", 0.6658, 0.8334, 0.6264], ["Ga", 0.4993, 0.999, 0.6239], ["Ga", 0.667, 0.3319, 0.6243], ["Ga", 0.826, 0.6618, 0.6267], ["Ga", 0.8322, 0.1709, 0.6252], ["N", 0.168, 0.666, 0.6125], ["N", 0.332, 0.9995, 0.6102], ["N", 0.1682, 0.1706, 0.6135], ["N", 0.331, 0.5006, 0.6122], ["N", 0.5014, 0.8331, 0.6111], ["N", 0.5002, 0.3345, 0.6117], ["N", 0.6655, 0.6684, 0.6113], ["N", 0.8328, 0.0024, 0.612], ["N", 0.6656, 0.1662, 0.6105], ["N", 0.8349, 0.5, 0.6119], ["N", 0.9973, 0.8332, 0.6139], ["N", 0.0002, 0.3355, 0.6121], ["Ga", 0.1668, 0.6659, 0.5686], ["Ga", 0.3332, 0.0001, 0.5674], ["Ga", 0.167, 0.1678, 0.569], ["Ga", 0.3325, 0.5, 0.5685], ["Ga", 0.5002, 0.8329, 0.5679], ["Ga", 0.4999, 0.3334, 0.5681], ["Ga", 0.6668, 0.6673, 0.5681], ["Ga", 0.833, 0.0002, 0.5684], ["Ga", 0.6667, 0.1665, 0.5675], ["Ga", 0.8343, 0.5003, 0.5684], ["Ga", 0.9993, 0.8333, 0.569], ["Ga", 0.0005, 0.3341, 0.5686], ["N", 0.0, 0.5, 0.5539], ["N", 0.1667, 0.8333, 0.5539], ["N", 0.0, 0.0, 0.5539], ["N", 0.1667, 0.3333, 0.5539], ["N", 0.3333, 0.6667, 0.5539], ["N", 0.3333, 0.1667, 0.5539], ["N", 0.5, 0.5, 0.5539], ["N", 0.6667, 0.8333, 0.5539], ["N", 0.5, 0.0, 0.5539], ["N", 0.6667, 0.3333, 0.5539], ["N", 0.8333, 0.6667, 0.5539], ["N", 0.8333, 0.1667, 0.5539], ["Ga", 0.0, 0.5, 0.5102], ["Ga", 0.1667, 0.8333, 0.5102], ["Ga", 0.0, 0.0, 0.5102], ["Ga", 0.1667, 0.3333, 0.5102], ["Ga", 0.3333, 0.6667, 0.5102], ["Ga", 0.3333, 0.1667, 0.5102], ["Ga", 0.5, 0.5, 0.5102], ["Ga", 0.6667, 0.8333, 0.5102], ["Ga", 0.5, 0.0, 0.5102], ["Ga", 0.6667, 0.3333, 0.5102], ["Ga", 0.8333, 0.6667, 0.5102], ["Ga", 0.8333, 0.1667, 0.5102], ["N", 0.1667, 0.6667, 0.4959], ["N", 0.3333, 1.0, 0.4959], ["N", 0.1667, 0.1667, 0.4959], ["N", 0.3333, 0.5, 0.4959], ["N", 0.5, 0.8333, 0.4959], ["N", 0.5, 0.3333, 0.4959], ["N", 0.6667, 0.6667, 0.4959], ["N", 0.8333, 1.0, 0.4959], ["N", 0.6667, 0.1667, 0.4959], ["N", 0.8333, 0.5, 0.4959], ["N", 0.0, 0.8333, 0.4959], ["N", 1.0, 0.3333, 0.4959], ["Ga", 0.1667, 0.6667, 0.4522], ["Ga", 0.3333, 1.0, 0.4522], ["Ga", 0.1667, 0.1667, 0.4522], ["Ga", 0.3333, 0.5, 0.4522], ["Ga", 0.5, 0.8333, 0.4522], ["Ga", 0.5, 0.3333, 0.4522], ["Ga", 0.6667, 0.6667, 0.4522], ["Ga", 0.8333, 1.0, 0.4522], ["Ga", 0.6667, 0.1667, 0.4522], ["Ga", 0.8333, 0.5, 0.4522], ["Ga", 0.0, 0.8333, 0.4522], ["Ga", 1.0, 0.3333, 0.4522], ["N", 0.0, 0.5, 0.438], ["N", 0.1667, 0.8333, 0.438], ["N", 0.0, 0.0, 0.438], ["N", 0.1667, 0.3333, 0.438], ["N", 0.3333, 0.6667, 0.438], ["N", 0.3333, 0.1667, 0.438], ["N", 0.5, 0.5, 0.438], ["N", 0.6667, 0.8333, 0.438], ["N", 0.5, 0.0, 0.438], ["N", 0.6667, 0.3333, 0.438], ["N", 0.8333, 0.6667, 0.438], ["N", 0.8333, 0.1667, 0.438], ["Ga", 0.0, 0.5, 0.3943], ["Ga", 0.1667, 0.8333, 0.3943], ["Ga", 0.0, 0.0, 0.3943], ["Ga", 0.1667, 0.3333, 0.3943], ["Ga", 0.3333, 0.6667, 0.3943], ["Ga", 0.3333, 0.1667, 0.3943], ["Ga", 0.5, 0.5, 0.3943], ["Ga", 0.6667, 0.8333, 0.3943], ["Ga", 0.5, 0.0, 0.3943], ["Ga", 0.6667, 0.3333, 0.3943], ["Ga", 0.8333, 0.6667, 0.3943], ["Ga", 0.8333, 0.1667, 0.3943], ["N", 0.1667, 0.6667, 0.38], ["N", 0.3333, 1.0, 0.38], ["N", 0.1667, 0.1667, 0.38], ["N", 0.3333, 0.5, 0.38], ["N", 0.5, 0.8333, 0.38], ["N", 0.5, 0.3333, 0.38], ["N", 0.6667, 0.6667, 0.38], ["N", 0.8333, 1.0, 0.38], ["N", 0.6667, 0.1667, 0.38], ["N", 0.8333, 0.5, 0.38], ["N", 0.0, 0.8333, 0.38], ["N", 1.0, 0.3333, 0.38], ["H", 0.3333, 1.0, 0.3572], ["H", 0.1667, 0.1667, 0.3572], ["H", 0.3333, 0.5, 0.3572], ["H", 0.5, 0.8333, 0.3572], ["H", 0.6667, 0.6667, 0.3572], ["H", 0.6667, 0.1667, 0.3572], ["H", 0.8333, 0.5, 0.3572], ["H", 0.0, 0.8333, 0.3572], ["H", 1.0, 0.3333, 0.3572], ["Ga", 0.9985, 0.4981, 0.0], ["Ga", 0.1614, 0.8306, 0.002], ["Ga", 0.001, 0.0, 0.0004], ["Ga", 0.1672, 0.3345, 0.9966], ["Ga", 0.3366, 0.6703, 0.9991], ["Ga", 0.336, 0.1692, 0.0008], ["Ga", 0.4981, 0.4996, 0.9973], ["Ga", 0.667, 0.8304, 0.0004], ["Ga", 0.5062, 0.9976, 0.003], ["Ga", 0.6631, 0.3318, 0.9998], ["Ga", 0.8339, 0.6665, 0.999], ["Ga", 0.8351, 0.1664, 0.0016], ["N", 0.1655, 0.6653, 0.0137], ["N", 0.3347, 0.9985, 0.0141], ["N", 0.1684, 0.1684, 0.0134], ["N", 0.3315, 0.5011, 0.0132], ["N", 0.5021, 0.8309, 0.0158], ["N", 0.5006, 0.3341, 0.0144], ["N", 0.6673, 0.6641, 0.0135], ["N", 0.8336, 0.9989, 0.0143], ["N", 0.6684, 0.1677, 0.0151], ["N", 0.8322, 0.4993, 0.0137], ["N", 0.998, 0.8329, 0.0153], ["N", 0.0024, 0.3339, 0.0143], ["Ga", 0.1668, 0.6659, 0.0576], ["Ga", 0.3335, 0.0002, 0.058], ["Ga", 0.1669, 0.1679, 0.0573], ["Ga", 0.3329, 0.4997, 0.0567], ["Ga", 0.5, 0.8321, 0.0585], ["Ga", 0.5005, 0.3342, 0.0577], ["Ga", 0.6664, 0.6656, 0.0572], ["Ga", 0.8331, 0.9996, 0.0579], ["Ga", 0.6673, 0.1676, 0.0583], ["Ga", 0.8332, 0.5002, 0.0574], ["Ga", 0.999, 0.8331, 0.0583], ["Ga", 0.0015, 0.3339, 0.0576], ["N", 0.0, 0.5, 0.0722], ["N", 0.1667, 0.8333, 0.0722], ["N", 0.0, 0.0, 0.0722], ["N", 0.1667, 0.3333, 0.0722], ["N", 0.3333, 0.6667, 0.0722], ["N", 0.3333, 0.1667, 0.0722], ["N", 0.5, 0.5, 0.0722], ["N", 0.6667, 0.8333, 0.0722], ["N", 0.5, 0.0, 0.0722], ["N", 0.6667, 0.3333, 0.0722], ["N", 0.8333, 0.6667, 0.0722], ["N", 0.8333, 0.1667, 0.0722], ["Ga", 0.0, 0.5, 0.1159], ["Ga", 0.1667, 0.8333, 0.1159], ["Ga", 0.0, 0.0, 0.1159], ["Ga", 0.1667, 0.3333, 0.1159], ["Ga", 0.3333, 0.6667, 0.1159], ["Ga", 0.3333, 0.1667, 0.1159], ["Ga", 0.5, 0.5, 0.1159], ["Ga", 0.6667, 0.8333, 0.1159], ["Ga", 0.5, 0.0, 0.1159], ["Ga", 0.6667, 0.3333, 0.1159], ["Ga", 0.8333, 0.6667, 0.1159], ["Ga", 0.8333, 0.1667, 0.1159], ["N", 0.1667, 0.6667, 0.1302], ["N", 0.3333, 1.0, 0.1302], ["N", 0.1667, 0.1667, 0.1302], ["N", 0.3333, 0.5, 0.1302], ["N", 0.5, 0.8333, 0.1302], ["N", 0.5, 0.3333, 0.1302], ["N", 0.6667, 0.6667, 0.1302], ["N", 0.8333, 1.0, 0.1302], ["N", 0.6667, 0.1667, 0.1302], ["N", 0.8333, 0.5, 0.1302], ["N", 0.0, 0.8333, 0.1302], ["N", 1.0, 0.3333, 0.1302], ["Ga", 0.1667, 0.6667, 0.1739], ["Ga", 0.3333, 1.0, 0.1739], ["Ga", 0.1667, 0.1667, 0.1739], ["Ga", 0.3333, 0.5, 0.1739], ["Ga", 0.5, 0.8333, 0.1739], ["Ga", 0.5, 0.3333, 0.1739], ["Ga", 0.6667, 0.6667, 0.1739], ["Ga", 0.8333, 1.0, 0.1739], ["Ga", 0.6667, 0.1667, 0.1739], ["Ga", 0.8333, 0.5, 0.1739], ["Ga", 0.0, 0.8333, 0.1739], ["Ga", 1.0, 0.3333, 0.1739], ["N", 0.0, 0.5, 0.1882], ["N", 0.1667, 0.8333, 0.1882], ["N", 0.0, 0.0, 0.1882], ["N", 0.1667, 0.3333, 0.1882], ["N", 0.3333, 0.6667, 0.1882], ["N", 0.3333, 0.1667, 0.1882], ["N", 0.5, 0.5, 0.1882], ["N", 0.6667, 0.8333, 0.1882], ["N", 0.5, 0.0, 0.1882], ["N", 0.6667, 0.3333, 0.1882], ["N", 0.8333, 0.6667, 0.1882], ["N", 0.8333, 0.1667, 0.1882], ["Ga", 0.0, 0.5, 0.2318], ["Ga", 0.1667, 0.8333, 0.2318], ["Ga", 0.0, 0.0, 0.2318], ["Ga", 0.1667, 0.3333, 0.2318], ["Ga", 0.3333, 0.6667, 0.2318], ["Ga", 0.3333, 0.1667, 0.2318], ["Ga", 0.5, 0.5, 0.2318], ["Ga", 0.6667, 0.8333, 0.2318], ["Ga", 0.5, 0.0, 0.2318], ["Ga", 0.6667, 0.3333, 0.2318], ["Ga", 0.8333, 0.6667, 0.2318], ["Ga", 0.8333, 0.1667, 0.2318], ["N", 0.1667, 0.6667, 0.2461], ["N", 0.3333, 1.0, 0.2461], ["N", 0.1667, 0.1667, 0.2461], ["N", 0.3333, 0.5, 0.2461], ["N", 0.5, 0.8333, 0.2461], ["N", 0.5, 0.3333, 0.2461], ["N", 0.6667, 0.6667, 0.2461], ["N", 0.8333, 1.0, 0.2461], ["N", 0.6667, 0.1667, 0.2461], ["N", 0.8333, 0.5, 0.2461], ["N", 0.0, 0.8333, 0.2461], ["N", 1.0, 0.3333, 0.2461], ["H", 0.3333, 1.0, 0.2689], ["H", 0.1667, 0.1667, 0.2689], ["H", 0.3333, 0.5, 0.2689], ["H", 0.5, 0.8333, 0.2689], ["H", 0.6667, 0.6667, 0.2689], ["H", 0.6667, 0.1667, 0.2689], ["H", 0.8333, 0.5, 0.2689], ["H", 0.0, 0.8333, 0.2689], ["H", 1.0, 0.3333, 0.2689], ["Pr", 0.3414, 0.3262, 0.9246], ["O", 0.6776, 0.8471, 0.6678], ["O", 0.6292, 0.7595, 0.7912], ["O", 0.1838, 0.8287, 0.6663], ["O", 0.9841, 0.4808, 0.9581], ["Pr", 0.9999, 0.8668, 0.7729], ["O", 0.6241, 0.9604, 0.9093], ["O", 0.3614, 0.9765, 0.9101], ["O", 0.1626, 0.3201, 0.8041], ["Ti", 0.3241, 0.8284, 0.6875], ["O", 0.6457, 0.3285, 0.8431], ["O", 0.8755, 0.0344, 0.8639], ["O", 0.3153, 0.5212, 0.7151], ["O", 0.1983, 0.9567, 0.8511], ["Ti", 0.1442, 0.4837, 0.6956], ["O", 0.0189, 0.6814, 0.7513], ["O", 0.8086, 0.7879, 0.7394], ["O", 0.541, 0.5218, 0.8282], ["O", 0.0005, 0.4962, 0.6695], ["O", 0.7908, 0.6225, 0.6668], ["O", 0.3652, 0.24, 0.8226], ["O", 0.8632, 0.2262, 0.8215], ["O", 0.347, 0.1476, 0.6664], ["Ti", 0.6295, 0.4775, 0.6878], ["O", 0.7986, 0.352, 0.778], ["O", 0.8388, 0.1803, 0.9603], ["O", 0.495, 0.9783, 0.9613], ["O", 0.1215, 0.5824, 0.8799], ["Ti", 0.7327, 0.883, 0.7514], ["Pr", 0.6322, 0.403, 0.7571], ["Ti", 0.2272, 0.0107, 0.8891], ["Ti", 0.3417, 0.9879, 0.9495], ["O", 0.1626, 0.8544, 0.9602], ["Pr", 0.5912, 0.1272, 0.8851], ["O", 0.2087, 0.0624, 0.7815], ["Ti", 0.8157, 0.8595, 0.8724], ["O", 0.4288, 0.6736, 0.9041], ["O", 0.8756, 0.9941, 0.7805], ["Pr", 0.1832, 0.1495, 0.7044], ["O", 0.4174, 0.3939, 0.771], ["Pr", 0.3531, 0.0126, 0.8111], ["O", 0.4837, 0.9924, 0.6644], ["Pr", 0.3821, 0.5689, 0.7892], ["O", 0.9502, 0.4929, 0.8309], ["O", 0.9864, 0.0273, 0.6681], ["Pr", 0.9557, 0.1279, 0.9206], ["O", 0.8227, 0.1721, 0.667], ["Pr", 0.9546, 0.244, 0.7676], ["O", 0.6587, 0.313, 0.6659], ["Ti", 0.484, 0.3386, 0.8506], ["Ti", 0.5189, 0.0234, 0.7503], ["O", 0.1475, 0.7808, 0.8034], ["O", 0.6347, 0.7749, 0.8559], ["O", 0.5974, 0.5664, 0.7175], ["O", 0.0773, 0.8277, 0.9022], ["Pr", 0.7069, 0.9812, 0.8205], ["Ti", 0.9831, 0.84, 0.9374], ["O", 0.3719, 0.8632, 0.7687], ["Ti", 0.7967, 0.3485, 0.8178], ["O", 0.4156, 0.2004, 0.8817], ["O", 0.7856, 0.4655, 0.7123], ["Pr", 0.0886, 0.392, 0.8506], ["Ti", 0.7006, 0.6686, 0.816], ["O", 0.3966, 0.9879, 0.7142], ["O", 0.16, 0.3607, 0.6695], ["O", 0.862, 0.7673, 0.8425], ["O", 0.7683, 0.6024, 0.79], ["O", 0.8714, 0.6907, 0.9583], ["O", 0.1486, 0.0944, 0.9079], ["Ti", 0.4859, 0.64, 0.7007], ["O", 0.6666, 0.0237, 0.7679], ["O", 0.3309, 0.5806, 0.8405], ["O", 0.6703, 0.3168, 0.9585], ["O", 0.551, 0.7845, 0.7263], ["O", 0.9833, 0.363, 0.7173], ["O", 0.1993, 0.6837, 0.7116], ["Ti", 0.8233, 0.3243, 0.9438], ["O", 0.3459, 0.7032, 0.9584], ["Ti", 0.8204, 0.0128, 0.6826], ["O", 0.503, 0.5109, 0.666], ["Ti", 0.4623, 0.6169, 0.8685], ["O", 0.6659, 0.1836, 0.7151], ["O", 0.6505, 0.8275, 0.9596], ["Ti", 0.8152, 0.3268, 0.6966], ["O", 0.5065, 0.1539, 0.7699], ["O", 0.088, 0.9366, 0.7223], ["O", 0.5429, 0.0245, 0.8392], ["O", 0.1701, 0.5473, 0.7753], ["Pr", 0.1784, 0.5384, 0.9253], ["Ti", 0.4952, 0.1504, 0.6888], ["O", 0.1456, 0.2301, 0.7486], ["Ti", 0.1769, 0.7077, 0.7687], ["O", 0.478, 0.4779, 0.9582], ["Pr", 0.0493, 0.7093, 0.8542], ["O", 0.4947, 0.2964, 0.7098], ["O", 0.3618, 0.6901, 0.6685], ["O", 0.8538, 0.8608, 0.911], ["O", 0.1561, 0.3266, 0.9555], ["O", 0.836, 0.037, 0.7214], ["O", 0.1375, 0.3381, 0.8967], ["Pr", 0.9858, 0.7152, 0.7025], ["O", 0.8235, 0.2814, 0.9051], ["Ti", 0.5239, 0.8261, 0.9359], ["Ti", 0.251, 0.2439, 0.7833], ["O", 0.9981, 0.9901, 0.9594], ["O", 0.4587, 0.4564, 0.8805], ["O", 0.3518, 0.1522, 0.9591]]}, "definitions": "The barrier for holes is the channel's valence edge less the insulator's, and that for electrons is the insulator's conduction edge less the channel's. By our own rule, the glass's valence edge passes over one filled level for every 20 anions, which in oxides usually puts it 0.2 to 0.7 eV under the highest, and with nitrogen can put it further. Its conduction edge passes over up to as many empty levels that are spread over fewer than ten atoms.", "run_times": ["r²SCAN and HSE06 on the channel's crystal in our DFT code (4 atoms): 11 s on 16 vCPUs (Intel Xeon).", "melt, quench and vibrations of the glass with PET-MAD, 6 runs (98 atoms): 2,115 to 2,864 s each on 4 vCPUs (AMD EPYC).", "r²SCAN relaxation of the glass in our DFT code, 6 runs (98 atoms): 189 to 895 s each on 16 vCPUs (AMD EPYC).", "levels of the glass in our DFT code, once with HSE06 and twice with dielectric-dependent PBE0, 6 runs (98 atoms): 251 to 770 s each on 16 vCPUs (AMD EPYC, Intel Xeon).", "melt and quench of the insulator on the channel with PET-MAD, 10 runs (275 atoms): 1,199 to 3,864 s each on 16 vCPUs (AMD EPYC).", "r²SCAN relaxation of the stack in our DFT code, 10 runs (365 atoms): 576 to 1,372 s each on 16 vCPUs (AMD EPYC, Intel Xeon)."]}